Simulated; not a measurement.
{"series": "Loss of X from TiX as a radical, in the gas", "what_changes": "the ligand X", "about": "These values are gathered from the members' own records, and the series may have further members that aren't given here. A pair of members is compared in the methods that have both. The methods disagree on it if two put it in opposite orders, each by more than any stated margin, and it's otherwise too close to tell if one is within that margin. Signs are counted likewise. A percentage is null where the mean size is within the margin. Agreement between methods doesn't show that they're right.", "quantities": [{"quantity": "the reaction's enthalpy at 298 K, in kJ/mol", "methods_and_checks": ["Single points, in Gaussian bases, on PBE0-D3(BJ) structures, with shared vibrational and spin–orbit terms. CCSD(T) is in a triple-zeta basis, with MP2's correction to quadruple zeta. A member may never have been made. The check that follows covers only the members that are marked as within it. On 30 measured transition metals' bond enthalpies (nearly all to F, Cl or methyl, and none of them to Zr or Hf), ωB97M-V is off by a mean of 18 kJ/mol (4.8%), and passes the marks that were set beforehand."], "members": [{"member": "TiH (X = H)", "note": "The methods disagree on the spin of Ti: the quintet is lower in r²SCAN-D4. Every value is for the triplet. CCSD(T) is unsure for TiH, whose T1 diagnostic is 0.052.", "ωB97M-V": 224.9, "PBE0-D3(BJ)": 252.5, "r²SCAN-D4": 283.9, "ωB97M(2)": 214.8, "CCSD(T)": 209.1}, {"member": "TiMe (X = Me)", "note": "It's within the check. The methods disagree on the spin of Ti: the quintet is lower in r²SCAN-D4. Every value is for the triplet. CCSD(T) is unsure for TiMe, whose T1 diagnostic is 0.042.", "ωB97M-V": 209.6, "PBE0-D3(BJ)": 246.5, "r²SCAN-D4": 265.0, "ωB97M(2)": 205.0, "CCSD(T)": 195.2}, {"member": "TiEt (X = Et)", "note": "It's within the check. In ωB97M-V the doublet of TiEt is only 17 kJ/mol higher, which is too little to be sure of its spin. The methods disagree on the spin of Ti: the quintet is lower in r²SCAN-D4. Every value is for the triplet.", "ωB97M-V": 179.6, "PBE0-D3(BJ)": 217.7, "r²SCAN-D4": 237.7, "ωB97M(2)": 178.8, "CCSD(T)": 172.6}, {"member": "TiF (X = F)", "note": "It's within the check. The methods disagree on the spin of Ti: the quintet is lower in r²SCAN-D4. Every value is for the triplet.", "ωB97M-V": 559.0, "PBE0-D3(BJ)": 589.2, "r²SCAN-D4": 628.4, "ωB97M(2)": 556.4, "CCSD(T)": 548.5}, {"member": "TiCl (X = Cl)", "note": "It's within the check. The methods disagree on the spin of Ti: the quintet is lower in r²SCAN-D4. Every value is for the triplet.", "ωB97M-V": 424.0, "PBE0-D3(BJ)": 460.0, "r²SCAN-D4": 492.9, "ωB97M(2)": 416.5, "CCSD(T)": 407.5}, {"member": "TiBr (X = Br)", "note": "It's within the check. The methods disagree on the spin of Ti: the quintet is lower in r²SCAN-D4. Every value is for the triplet.", "ωB97M-V": 351.5, "PBE0-D3(BJ)": 396.9, "r²SCAN-D4": 430.2, "ωB97M(2)": 355.4, "CCSD(T)": 348.0}, {"member": "TiI (X = I)", "note": "It's within the check. The methods disagree on the spin of Ti: the quintet is lower in r²SCAN-D4. Every value is for the triplet.", "ωB97M-V": 274.3, "PBE0-D3(BJ)": 322.5, "r²SCAN-D4": 351.0, "ωB97M(2)": 279.3, "CCSD(T)": 270.7}, {"member": "Ti(NMe2) (X = NMe2, dimethylamido)", "note": "The methods disagree on the spin of Ti: the quintet is lower in r²SCAN-D4. Every value is for the triplet. The DFT code warned of Ti(NMe2) in CCSD(T) (other roots), so that method's value is less sure.", "ωB97M-V": 263.2, "PBE0-D3(BJ)": 303.5, "r²SCAN-D4": 329.0, "ωB97M(2)": 273.6, "CCSD(T)": 269.8}, {"member": "Ti(OH) (X = OH, hydroxo)", "note": "In ωB97M-V the broken-symmetry doublet (a mixture of spins, with ⟨S²⟩ = 0.96 in ωB97M-V) of Ti(OH) is only 6 kJ/mol higher, which is too little to be sure of its spin. The methods disagree on the spin of Ti: the quintet is lower in r²SCAN-D4. Every value is for the triplet.", "ωB97M-V": 426.8, "PBE0-D3(BJ)": 459.4, "r²SCAN-D4": 491.8, "ωB97M(2)": 429.3, "CCSD(T)": 420.7}], "agreement": {"margin": 4.0, "all methods": {"on_each_member's_sign": {"agree": 9, "disagree": 0}, "on_each_pair's_order": {"agree": 34, "disagree": 0, "too_close_to_tell": 2}}, "PBE0-D3(BJ) against ωB97M-V": {"on_each_member's_sign": {"agree": 9, "disagree": 0}, "on_each_pair's_order": {"agree": 35, "disagree": 0, "too_close_to_tell": 1}, "mean_difference": 37.3, "mean_absolute_difference_as_percent_of_the_mean_size": 11.5, "mean_absolute_difference_in_changes_between_members_as_percent_of_their_mean_size": 5.5}, "r²SCAN-D4 against ωB97M-V": {"on_each_member's_sign": {"agree": 9, "disagree": 0}, "on_each_pair's_order": {"agree": 35, "disagree": 0, "too_close_to_tell": 1}, "mean_difference": 66.3, "mean_absolute_difference_as_percent_of_the_mean_size": 20.5, "mean_absolute_difference_in_changes_between_members_as_percent_of_their_mean_size": 6.5}, "ωB97M(2) against ωB97M-V": {"on_each_member's_sign": {"agree": 9, "disagree": 0}, "on_each_pair's_order": {"agree": 35, "disagree": 0, "too_close_to_tell": 1}, "mean_difference": -0.422, "mean_absolute_difference_as_percent_of_the_mean_size": 1.6, "mean_absolute_difference_in_changes_between_members_as_percent_of_their_mean_size": 5.3}, "CCSD(T) against ωB97M-V": {"on_each_member's_sign": {"agree": 9, "disagree": 0}, "on_each_pair's_order": {"agree": 34, "disagree": 0, "too_close_to_tell": 2}, "mean_difference": -7.87, "mean_absolute_difference_as_percent_of_the_mean_size": 2.9, "mean_absolute_difference_in_changes_between_members_as_percent_of_their_mean_size": 5.8}}}, {"quantity": "the length of the bond that breaks, in Å", "methods_and_checks": ["Relaxed in PBE0-D3(BJ), in the DFT code. On 33 measured gas-phase bond lengths, PBE0-D3(BJ) is off by a mean of 0.009 Å (0.5%), and passes the marks that were set beforehand."], "members": [{"member": "TiH (X = H)", "PBE0-D3(BJ)": 1.757}, {"member": "TiMe (X = Me)", "PBE0-D3(BJ)": 2.107}, {"member": "TiEt (X = Et)", "PBE0-D3(BJ)": 2.111}, {"member": "TiF (X = F)", "PBE0-D3(BJ)": 1.798}, {"member": "TiCl (X = Cl)", "PBE0-D3(BJ)": 2.249}, {"member": "TiBr (X = Br)", "PBE0-D3(BJ)": 2.403}, {"member": "TiI (X = I)", "PBE0-D3(BJ)": 2.622}, {"member": "Ti(NMe2) (X = NMe2, dimethylamido)", "PBE0-D3(BJ)": 1.914}, {"member": "Ti(OH) (X = OH, hydroxo)", "PBE0-D3(BJ)": 1.833}]}]}